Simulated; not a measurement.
{"material": "amorphous SiO₂/largely crystalline HfO₂ with an oxide layer of 50% Li and 50% Lu", "family": "dipole layers between amorphous silica and largely crystalline hafnia", "design": {"dopant": "Li", "codopant": "Lu", "share": 50}, "added_cations_1e14_per_cm2": {"Li": 3.63, "Lu": 3.63}, "method": "Learned potentials made this structure. NEP89 quenched the two films, and PET-MAD relaxed them, and then, with every mass set to 25 u, melted the middle of the stack at 5000 K, held it at 3200 K for 4.5 ps, cooled it to 1400 K in 9 ps and then to 100 K, and relaxed it. r²SCAN at 500 eV (PAW, Γ point, dipole correction) then relaxed it for up to 12 steps, towards 0.12 eV/Å. Atoms tagged 0 stayed where the potentials put them, and those tagged 2 moved as one body. The undoped stacks' and crystalline oxides' values were calculated beforehand in the DFT code, with the same PAW files. A threshold shift is the vacuum step of a blank, which is the same stack with a layer of HfO₂, less this stack's.", "check_against_measurements": "This method missed its check: for six elements, differences between mean shifts were 0.32 V off, where 0.25 was allowed and predicting no change gives 0.44. That supports a large change's direction, and not its size. The other quantities are unchecked. No measured shift was compared for Li. No measured shift was compared for Lu.", "limits": "There is no silicon channel, gate metal or fixed charge, and the layer was put at the interface by hand. The potentials have no explicit long-range electrostatics. PET-MAD's energies favour large dipoles more than r²SCAN's do, so it probably exaggerates differences between layers. The slab's free faces can set its gap. The melt's height is fixed by an assumed volume for each oxide, which the added thickness mostly repeats.", "note": "This is one small glass. Its step scatters from glass to glass by 0.6 to 1.2 V, depending on the layer, so only the mean of many is a prediction. A state's shares are as the DFT code divides it among the atoms, and another division would give other shares.", "zero_of_the_shifts": "The blank only adds HfO₂ to HfO₂, which should shift nothing, yet its vacuum step lies 0.26 ± 0.05 V from that of the stack with no layer, for an unknown cause. So the zero of these shifts is unsure by about that much, and those from the blank were mostly more negative than the measured ones.", "threshold_shift_of_all_cells_V": {"mean": -0.632, "standard_error": 0.084, "cells": 128, "mean_from_the_stack_with_no_layer": -0.367}, "r2SCAN": {"vacuum_step_hafnia_less_silica_eV": 0.03, "slab_gap_eV": 3.6, "highest_filled_state_shares": {"O": 0.95, "Si": 0.0, "Hf": 0.04, "Li": 0.0, "Lu": 0.0}, "lowest_empty_state_shares": {"O": 0.48, "Si": 0.02, "Hf": 0.44, "Li": 0.02, "Lu": 0.04}, "threshold_shift_V": -1.623, "largest_force_left_eV_per_angstrom": 0.071, "dopants": {"Li": {"effective_coordination_number": 3.06, "oxygen_bond_angstrom": 1.962, "share_of_its_oxygens_on_Si": 0.67, "share_of_its_oxygens_on_Hf": 0.5}, "Lu": {"effective_coordination_number": 5.56, "oxygen_bond_angstrom": 2.223, "share_of_its_oxygens_on_Si": 0.36, "share_of_its_oxygens_on_Hf": 0.8}}, "Si_O_Si_bridges": 40, "oxygens_on_one_Si": 16, "O_O_bonds": 0}, "structure_from_the_learned_potentials": {"cell_angstrom": [10.5, 10.5, 28.0], "elements": "O O O Si O O Si O O Si Si Si O O Si Si O Si O Si O Si Si Si O O Si O Si O O O Si Si O O Si O O Si O O Si O O O O O O O O O O Si O Si Si O O Si O O O O O O O O Si O O O O O O O Hf Hf Hf Hf Hf Hf O Hf O Hf O O O O Hf O Hf O O O Hf O O Hf O O O O O O Hf Hf O O O O Hf Hf O O O O O O O O O O Hf O O O O O Hf Hf Hf Hf O Hf O Hf O O O O O Hf Li O O Li O O Lu O Lu O O Lu O Li Li Lu", "tags": "1001000010000011101111011111001000101000010000101111001100011000011101012112222121111112122211222211221111112121212121112122212122112222121212211111111111111111", "positions_angstrom": [[9.997, 8.925, 13.967], [1.394, 6.51, 7.433], [8.62, 4.161, 5.176], [0.303, 7.144, 11.316], [8.257, 10.079, 8.715], [5.277, 7.773, 5.647], [3.845, 8.242, 6.215], [9.301, 0.424, 6.614], [4.981, 8.592, 9.919], [4.896, 7.31, 8.926], [1.675, 0.043, 8.801], [8.517, 4.153, 8.304], [9.757, 8.275, 7.347], [2.667, 0.768, 7.764], [7.628, 0.679, 9.834], [7.194, 4.391, 11.102], [7.182, 5.776, 12.003], [6.628, 7.547, 6.501], [4.316, 6.187, 9.858], [3.35, 1.105, 11.071], [4.131, 1.943, 9.951], [6.213, 8.344, 13.934], [4.367, 3.67, 6.218], [5.425, 9.444, 11.183], [8.826, 1.042, 10.816], [1.042, 5.881, 12.074], [8.386, 6.369, 12.897], [0.017, 9.478, 16.647], [2.022, 5.938, 6.05], [6.277, 7.185, 8.068], [6.699, 10.289, 10.834], [3.202, 4.806, 6.084], [3.911, 0.792, 6.754], [8.727, 9.536, 7.265], [6.672, 1.981, 9.369], [3.847, 7.892, 7.819], [7.205, 3.462, 15.799], [3.892, 2.138, 5.796], [4.679, 3.568, 7.808], [0.535, 7.675, 8.153], [0.061, 2.708, 6.344], [7.589, 3.234, 12.079], [7.195, 4.681, 5.846], [7.486, 8.92, 6.434], [1.434, 8.998, 8.397], [0.747, 5.16, 5.334], [6.564, 9.854, 14.369], [3.81, 9.864, 5.973], [0.258, 7.119, 9.687], [6.261, 2.748, 17.016], [5.647, 8.359, 12.388], [2.752, 2.006, 12.299], [7.202, 4.192, 7.384], [10.064, 4.243, 5.995], [9.285, 7.241, 11.859], [0.714, 9.509, 13.082], [5.148, 2.332, 8.736], [7.341, 6.294, 5.785], [0.371, 0.977, 8.6], [4.264, 4.962, 10.921], [2.088, 0.348, 10.327], [2.702, 7.331, 5.461], [9.688, 4.899, 7.447], [8.979, 2.593, 8.42], [5.714, 4.137, 5.368], [1.103, 8.468, 11.886], [2.944, 4.172, 10.448], [8.161, 4.681, 9.787], [9.943, 1.676, 7.469], [0.366, 0.509, 12.578], [5.21, 1.019, 7.75], [4.237, 10.416, 11.711], [9.872, 0.874, 22.824], [8.314, 1.009, 17.41], [9.884, 9.839, 19.168], [1.122, 3.267, 20.808], [2.875, 4.685, 21.29], [1.122, 2.022, 22.396], [8.128, 7.267, 22.399], [2.557, 6.055, 17.172], [6.374, 4.686, 21.289], [6.746, 0.528, 16.036], [7.505, 2.113, 14.901], [8.145, 9.144, 18.666], [9.614, 4.506, 19.17], [9.159, 8.338, 15.635], [2.838, 8.029, 17.154], [8.134, 8.516, 20.817], [5.044, 7.532, 14.706], [1.124, 5.795, 21.009], [9.875, 9.931, 21.302], [1.126, 8.516, 20.816], [10.227, 0.991, 16.668], [8.702, 7.383, 17.912], [9.878, 8.563, 22.779], [2.874, 8.565, 22.772], [8.124, 2.02, 22.394], [2.872, 3.317, 22.765], [2.332, 6.324, 15.032], [1.576, 1.476, 14.079], [9.873, 3.316, 22.77], [4.623, 0.546, 21.006], [0.274, 2.229, 18.057], [2.866, 10.01, 19.137], [4.667, 5.955, 17.116], [1.534, 3.628, 13.931], [4.512, 0.391, 18.66], [1.65, 3.938, 11.895], [4.625, 5.799, 21.001], [0.907, 6.649, 18.271], [6.371, 3.316, 22.76], [3.443, 3.979, 16.266], [2.872, 9.933, 21.298], [0.642, 5.308, 14.65], [2.878, 6.122, 22.818], [0.886, 4.603, 16.6], [8.126, 0.543, 21.01], [7.601, 9.225, 16.614], [6.487, 4.395, 19.12], [10.021, 6.613, 15.755], [2.873, 0.876, 22.82], [6.369, 4.558, 15.019], [1.121, 0.544, 21.011], [4.621, 3.273, 20.806], [6.373, 9.934, 21.298], [1.858, 1.472, 16.097], [6.375, 6.123, 22.817], [5.004, 0.02, 16.797], [8.129, 3.267, 20.808], [8.126, 5.796, 21.006], [2.073, 2.972, 17.505], [4.856, 4.12, 18.056], [4.622, 2.022, 22.39], [4.627, 7.269, 22.396], [9.874, 6.121, 22.822], [9.875, 4.682, 21.294], [6.36, 10.047, 19.156], [1.125, 7.268, 22.4], [10.164, 1.623, 14.759], [6.376, 8.565, 22.77], [1.982, 9.886, 14.068], [4.625, 8.521, 20.814], [6.371, 0.876, 22.818], [9.754, 5.675, 17.653], [3.967, 7.315, 12.658], [8.463, 4.086, 16.689], [4.067, 5.398, 12.493], [2.517, 8.591, 15.394], [3.821, 2.217, 18.32], [5.648, 4.184, 10.602], [9.002, 1.958, 12.722], [0.064, 2.979, 11.571], [4.494, 5.337, 14.775], [7.664, 7.454, 14.004], [9.342, 5.312, 13.644], [8.159, 3.016, 18.665], [2.911, 4.628, 18.749], [0.1, 1.362, 10.565], [4.762, 7.882, 16.726], [1.234, 8.734, 18.541]]}, "structure_after_r2SCAN": {"cell_angstrom": [10.5, 10.5, 28.0], "elements": "O O O Si O O Si O O Si Si Si O O Si Si O Si O Si O Si Si Si O O Si O Si O O O Si Si O O Si O O Si O O Si O O O O O O O O O O Si O Si Si O O Si O O O O O O O O Si O O O O O O O Hf Hf Hf Hf Hf Hf O Hf O Hf O O O O Hf O Hf O O O Hf O O Hf O O O O O O Hf Hf O O O O Hf Hf O O O O O O O O O O Hf O O O O O Hf Hf Hf Hf O Hf O Hf O O O O O Hf Li O O Li O O Lu O Lu O O Lu O Li Li Lu", "tags": "1001000010000011101111011111001000101000010000101111001100011000011101012112222121111112122211222211221111112121212121112122212122112222121212211111111111111111", "positions_angstrom": [[9.736, 9.2, 13.654], [1.394, 6.51, 7.433], [8.62, 4.161, 5.176], [0.204, 7.154, 11.276], [8.257, 10.079, 8.715], [5.277, 7.773, 5.647], [3.845, 8.242, 6.215], [9.301, 0.424, 6.614], [4.97, 8.688, 9.787], [4.896, 7.31, 8.926], [1.675, 0.043, 8.801], [8.517, 4.153, 8.304], [9.757, 8.275, 7.347], [2.667, 0.768, 7.764], [7.623, 0.694, 9.82], [7.084, 4.379, 10.975], [7.018, 5.762, 11.86], [6.628, 7.547, 6.501], [4.282, 6.297, 9.954], [3.347, 1.103, 11.054], [4.127, 1.937, 9.937], [6.122, 8.357, 13.739], [4.367, 3.67, 6.218], [5.406, 9.467, 11.097], [8.813, 1.071, 10.796], [0.978, 5.913, 12.062], [8.235, 6.301, 12.776], [-0.038, 9.518, 16.322], [2.022, 5.938, 6.05], [6.277, 7.185, 8.068], [6.69, 10.314, 10.812], [3.202, 4.806, 6.084], [3.911, 0.792, 6.754], [8.727, 9.536, 7.265], [6.68, 1.988, 9.33], [3.847, 7.892, 7.819], [7.139, 3.624, 15.466], [3.892, 2.138, 5.796], [4.679, 3.568, 7.808], [0.535, 7.675, 8.153], [0.061, 2.708, 6.344], [7.414, 3.186, 11.916], [7.195, 4.681, 5.846], [7.486, 8.92, 6.434], [1.434, 8.998, 8.397], [0.747, 5.16, 5.334], [6.447, 9.907, 14.04], [3.81, 9.864, 5.973], [0.224, 7.083, 9.653], [6.18, 2.924, 16.666], [5.608, 8.271, 12.184], [2.743, 2.068, 12.218], [7.202, 4.192, 7.384], [10.064, 4.243, 5.995], [9.175, 7.18, 11.774], [0.588, 9.656, 12.909], [5.148, 2.332, 8.736], [7.341, 6.294, 5.785], [0.371, 0.977, 8.6], [4.18, 4.898, 10.761], [2.101, 0.328, 10.316], [2.702, 7.331, 5.461], [9.688, 4.899, 7.447], [8.979, 2.593, 8.42], [5.714, 4.137, 5.368], [0.947, 8.528, 11.775], [2.852, 4.198, 10.197], [8.138, 4.715, 9.754], [9.943, 1.676, 7.469], [0.383, 0.691, 12.418], [5.21, 1.019, 7.75], [4.234, 10.419, 11.696], [9.835, 1.122, 22.403], [8.194, 1.095, 17.109], [9.868, 10.123, 18.713], [1.086, 3.515, 20.387], [2.838, 4.932, 20.868], [1.085, 2.27, 21.975], [8.091, 7.514, 21.978], [2.481, 6.171, 16.883], [6.337, 4.933, 20.867], [6.66, 0.664, 15.652], [7.48, 2.258, 14.592], [8.093, 9.395, 18.269], [9.569, 4.742, 18.787], [9.061, 8.47, 15.331], [2.862, 8.12, 16.858], [8.097, 8.764, 20.395], [4.927, 7.599, 14.518], [1.087, 6.043, 20.588], [9.838, 10.178, 20.881], [1.089, 8.764, 20.394], [10.165, 1.027, 16.574], [8.624, 7.595, 17.519], [9.841, 8.81, 22.357], [2.837, 8.812, 22.351], [8.087, 2.267, 21.973], [2.835, 3.565, 22.343], [2.28, 6.397, 14.749], [1.537, 1.531, 14.049], [9.836, 3.563, 22.348], [4.586, 0.794, 20.584], [0.04, 2.451, 17.848], [2.79, 10.204, 18.723], [4.605, 6.0, 16.836], [1.374, 3.616, 13.74], [4.437, 0.549, 18.248], [1.617, 3.938, 11.715], [4.588, 6.047, 20.58], [0.811, 6.818, 17.882], [6.334, 3.564, 22.339], [3.304, 4.06, 16.051], [2.835, 10.18, 20.877], [0.576, 5.386, 14.349], [2.842, 6.37, 22.396], [0.794, 4.726, 16.324], [8.089, 0.79, 20.588], [7.491, 9.378, 16.249], [6.472, 4.578, 18.734], [9.964, 6.755, 15.331], [2.836, 1.124, 22.399], [6.318, 4.686, 14.626], [1.084, 0.792, 20.59], [4.584, 3.52, 20.384], [6.336, 10.181, 20.876], [1.753, 1.552, 16.06], [6.338, 6.37, 22.395], [4.889, 0.282, 16.362], [8.092, 3.515, 20.386], [8.089, 6.043, 20.584], [1.897, 3.159, 17.396], [4.779, 4.206, 17.841], [4.585, 2.27, 21.969], [4.59, 7.516, 21.974], [9.837, 6.368, 22.4], [9.838, 4.93, 20.872], [6.297, 10.246, 18.739], [1.088, 7.515, 21.979], [10.106, 1.62, 14.659], [6.339, 8.812, 22.348], [1.849, 9.927, 13.93], [4.588, 8.769, 20.392], [6.334, 1.124, 22.397], [9.646, 5.872, 17.261], [3.971, 7.192, 12.288], [8.39, 4.274, 16.33], [3.937, 5.237, 12.338], [2.705, 8.514, 14.996], [3.709, 2.372, 18.073], [5.568, 4.169, 10.361], [8.993, 2.138, 12.631], [0.004, 3.117, 11.292], [4.382, 5.357, 14.595], [7.552, 7.445, 13.846], [9.176, 5.178, 13.453], [8.176, 3.168, 18.289], [2.815, 4.812, 18.506], [0.081, 1.369, 10.539], [4.757, 7.857, 16.524], [1.205, 8.867, 18.144]]}, "run_times": ["melt and quench of 2 cells with the learned potential PET-MAD, 64 runs (160 atoms): 1,886 to 5,383 s each on 4 vCPUs (AMD EPYC, Intel Xeon).", "r²SCAN relaxation, 128 runs (160 atoms): 102 to 1,441 s each on 16 vCPUs (AMD EPYC, Intel Xeon).", "HSE06 single point, 4 runs (160 atoms): 375 to 519 s each on 16 vCPUs (AMD EPYC)."]}